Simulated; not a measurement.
{"step": "Al(CH3)2* + WOF4* → Al(CH3)2F* + WOF3*", "face": "W(110)", "about": "Part of a network of reactions for the thermal atomic layer deposition of W on itself. The slab was cut from the crystal at rev-vdW-DF2's lattice (a = 3.172 Å), and is 6.7 Å thick, with its lowest 50% of atoms held. In rev-vdW-DF2's tests of this slab with Cl, CO and an adatom, a finer k-mesh than the energies' moved an energy of adsorption by up to 0.04 eV (2.1%), a wider cell (where the site was the same) by 0.010 eV (0.5%), and more held layers by 0.02 eV (0.8%), where the percentages are of those energies' mean size.", "method": "Plane-wave PAW DFT in our DFT code. rev-vdW-DF2 made the structures and vibrations, from starts that learned potentials proposed, and r²SCAN+rVV10, optB88-vdW and RPBE are single points on those structures. optB88-vdW is close kin to rev-vdW-DF2, so their agreement shows little, and RPBE has no dispersion, so it binds large fragments too weakly. A star marks what is adsorbed. Each fragment is alone in its cell on a clean face, where a film that grows is crowded and rough. Energies are electronic, with no zero-point energy unless they say so. The slab is W64, with its lowest 32 atoms held, in a cell of 1.14 nm² by 25 Å, with a dipole correction. Its k-mesh is 3×3 for structures and 3×3 for energies, which are extrapolated from a Gaussian smearing of 0.2 eV. Each energy had a search for lower electronic states. rev-vdW-DF2's also tested for a magnet, and the other methods have spin only where it found one. Wavenumbers are with the slab held still, so by the reduced mass the stretch of a bond to one of its atoms is too low, by up to about half where that atom is much the lighter. Reactants and products are each at their lowest found, and apart, from runs that aren't among those timed here. For a metal complex that any cycle doses, a whole silane, H2, O2, O3 and N2O, that is only among the forms in which it lands from the gas. Atoms count as bonded within 1.22 times the sum of their covalent radii plus 0.1 Å, and hollows of different stacking aren't told apart.", "search": "The learned potential PET-MAD began 18 scans and 40 guesses with the bonds half made, and refined the lowest, which it also tried at 24 other places. Another learned potential climbed from 32 copies of the lowest tops. DFT tried 2 of the lowest paths, and a lower one may exist. Moves between sites and conformers are taken to be faster than the step. One calculator jumped between all these structures, which is the likely cause of any warning on its trajectory's energy.", "known_errors": ["Against 15 barriers of small molecules on Ru, Rh, Ir and NiAl, derived from measurements (three are those of functionals that match molecular beams, one of them RPBE), the mean absolute error was 0.41 eV (46% of the mean size) in rev-vdW-DF2, 0.50 (55%) in r²SCAN+rVV10, 0.35 (39%) in optB88-vdW and 0.16 (18%) in RPBE. On average rev-vdW-DF2 put the 7 from the gas 0.56 eV (77%) too low, the 5 splittings on the surface 0.29 eV (31%) too low and the 3 recombinations 0.28 eV (22%) too high. In rev-vdW-DF2, 29 differences between them of over 0.2 eV (0.87 on average) were 58% off, and 86% had the right sign. So rev-vdW-DF2 missed our pass mark (0.2 eV and 25%, with differences under 50% off and 85% right in sign). RPBE met it. Trends between faces are barely tested. No measured case had a halogen, a precursor or a large ligand, or was on Mo or a silicide.", "In all 26 whole reactions that were checked against tabulated enthalpies (of metal halides, carbonyls and RuO₄), all four methods put the way from the gaseous precursor to the film too far uphill, by a mean 1.6 to 1.9 eV a molecule (47% to 57% of the mean size). Their spread doesn't show this error, and how it's shared among the steps is unknown.", "A random 162 steps were searched again on PET-MAD alone, about three times as hard and from another seed. In rev-vdW-DF2 its top was over 0.1 eV lower (about 14% of a typical barrier) in 24, and that much higher in 11. Only 10 of the lower ones were converged saddles that lead to the products, and those were at most 0.5 eV lower.", "As a test of the program alone, VASP made r²SCAN+rVV10 single points on the same structures for 1099 steps of smaller fragments without spin. Its barriers differed from our DFT code's by a mean 0.004 eV (0.6% of their mean size), and by at most 0.03."], "outcome": "On the lowest proposed path DFT couldn't converge this step's saddle, so the barrier is only an estimate, which may be too high or too low. The top is no stationary point: DFT relaxed it with its reacting coordinates held where PET-MAD's path was highest, and with springs on any other bond within the adsorbate that was about to part. ", "reaction_energy_eV": {"rev-vdW-DF2": -1.36, "r²SCAN+rVV10": -1.44, "optB88-vdW": -1.22, "RPBE": -1.13, "range": "0.31 eV, 24% of their mean size (0.22 eV without RPBE)", "signs": "agree"}, "in_rev-vdW-DF2": {"apart": {"Al(CH3)2*": "Al to 4 W; C to 1 W", "WOF4*": "W to 4 W; F to 1 W (×3); O to 1 W", "Al(CH3)2F*": "Al to 4 W; C to 2 W (×2); H to 1 W (×2)", "WOF3*": "W to 4 W; F to 1 W (×2); O to 1 W"}, "at_the_top": {"bonds_to_the_slab_Å": {"Al1–W(s)": [2.77, 2.79, 2.86], "C2–W(s)": [2.5], "W10–W(s)": [2.54, 2.73, 2.88, 2.98], "F11–W(s)": [2.1], "F12–W(s)": [2.2, 2.21], "F14–W(s)": [2.09], "O15–W(s)": [1.98]}, "own_bonds_Å": {"Al1–C2": 2.02, "Al1–C6": 1.96, "W10–F11": 2.13, "W10–F12": 2.44, "W10–F13": 1.91, "Al1–F14": 2.06, "W10–O15": 1.85}, "bader_charge_e": -1.65, "bader_charges_e": {"Al1": 1.97, "C2": -0.79, "C6": -0.71, "W10": 1.51, "F11": -0.71, "F12": -0.71, "F13": -0.63, "F14": -0.79, "O15": -0.99}, "work_function_eV": {"clean": 5.02, "with_it": 5.3}, "d_band_centre_of_the_bonded_atoms_when_clean_eV": 0.0, "largest_move_of_a_slab_atom_Å": 0.16, "wavenumbers_cm-1": "27 56 67 77 85 86 102 115 137 144 145 157 158 172 180 208 213 239 268 272 308 342 391 420 438 476 505 589 631 643 665 667 678 1164 1176 1328 1354 1387 1402 2823 2918 2936 2998 3015 3033", "structure_Å": "Al1 0.00 0.00 2.28; C2 1.54 1.27 2.62; H3 2.26 1.97 2.14; H4 0.94 1.95 3.26; H5 2.17 0.60 3.23; C6 -0.45 -1.14 3.81; H7 -0.08 -0.67 4.73; H8 0.01 -2.14 3.72; H9 -1.54 -1.27 3.88; W10 -1.23 5.10 2.03; F11 -3.12 6.06 2.25; F12 0.86 6.34 1.75; F13 -1.12 5.83 3.79; F14 -1.46 1.45 2.16; O15 0.14 3.87 2.08; W(s) -0.51 -1.48 -0.01; W(s) -1.45 1.14 0.10; W(s) 1.37 1.14 0.13; W(s) -3.22 6.30 0.16; W(s) -2.38 3.72 -0.03; W(s) -0.48 6.42 -0.01; W(s) 0.41 3.71 0.12; W(s) 2.28 6.31 0.07"}}, "notes": ["In optB88-vdW the top lies below the reactants or the products, so the barrier is only the rise to the higher of those."], "notes_on_the_results": {"doubts": ["Al(CH3)2F* is 0.14 eV higher in rev-vdW-DF2 in the lowest pose found with no bond past the usual limit."]}, "run_times": ["a search for a fragment's poses with the learned potential PET-MAD (73 atoms): 382 s on 16 vCPUs (AMD EPYC).", "a search for a step's saddles with the learned potential PET-MAD (79 atoms): 1,738 s on 16 vCPUs (Intel Xeon).", "rev-vdW-DF2 search for a saddle and its ends in our DFT code, with the learned potential PET-MAD choosing the steps (79 atoms): 2,686 s on 16 vCPUs (AMD EPYC).", "rev-vdW-DF2 relaxation of a slab in our DFT code (64 atoms): 78 s on 16 vCPUs (Intel Xeon).", "rev-vdW-DF2 single point on a slab in our DFT code, with a search for lower electronic states, 3 runs (64 to 79 atoms): 122 to 487 s each on 16 vCPUs (AMD EPYC, Intel Xeon).", "r²SCAN+rVV10 single point on a slab in our DFT code, with a search for lower electronic states, 2 runs (64 to 79 atoms): 151 to 611 s each on 16 vCPUs (AMD EPYC, Intel Xeon).", "optB88-vdW single point on a slab in our DFT code, with a search for lower electronic states, 2 runs (64 to 79 atoms): 45 to 65 s each on 16 vCPUs (AMD EPYC, Intel Xeon).", "RPBE single point on a slab in our DFT code, with a search for lower electronic states, 2 runs (64 to 79 atoms): 29 to 282 s each on 16 vCPUs (AMD EPYC, Intel Xeon).", "searches for saddles and their ends with a learned potential, and not DFT (79 atoms): 49 s on one shared H100.", "rev-vdW-DF2 force constants of an adsorbate by finite differences in our DFT code, 3 runs (79 atoms): 813 to 1,404 s each on 16 vCPUs (AMD EPYC)."]}